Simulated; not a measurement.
{"formula": "EuZn2P2", "space_group": "P-3m1", "property": "sound speeds, the Debye temperature, and rough estimates of the thermal conductivity", "method": {"name": "Christoffel's equation for sound, starting from the crystal as relaxed in BLYP", "program": "dft", "run_in": "BLYP", "by_quantity": ["Debye temperature, longitudinal speed of sound, transverse speed of sound: BLYP, from the elastic constants"], "in_general": "The elastic constants, from strained cells in the ground state's own method, give the speeds and the Debye temperature. Cahill's model gives the conductivity of a glass, and Slack's formula a rough one for the crystal, with no scattering calculated and the anharmonicity guessed from Poisson's ratio. In our test on 51 measured crystals, with r²SCAN's elastic constants, Slack's was typically off by a factor of 2.6, either way. The ground state's own program gives the stresses. Our own scripts fit the elastic constants to them, and apply the published formulas."}, "structure": {"cell": {"a": 4.181, "c": 7.038}, "sites": [["Eu", "1a", 0, 0, 0], ["Zn", "2d", "1/3", "2/3", 0.3639], ["P", "2d", "1/3", "2/3", 0.732]], "relaxed_in": "BLYP", "starting_structure": "a calculated one from the Materials Project"}, "values": {"longitudinal_sound_speed_of_a_polycrystal_in_km/s": 4.42, "shear_sound_speed_of_a_polycrystal_in_km/s": 2.62, "Debye_mean_of_the_sound_speeds_in_km/s": 2.9, "highest_sound_speed_in_any_direction_in_km/s": 4.65, "lowest_sound_speed_in_any_direction_in_km/s": 2.44, "acoustic_impedance_of_a_polycrystal_in_MRayl": 23.8, "Debye_temperature_from_the_elastic_constants_in_K": 311, "least_lattice_thermal_conductivity_at_300_K_by_Cahill's_model_in_W/(m_K)": 0.66, "lattice_thermal_conductivity_at_300_K_by_Slack's_formula_in_W/(m_K)": null}, "notes_on_the_results": {"notes": ["Sound, from the elastic constants by the DFT code's BLYP: in a polycrystal 4.42 km/s lengthwise and 2.62 in shear, from a bulk modulus of 55.8 GPa, a shear modulus of 36.9 GPa and a density of 5.37 g/cm³. Its acoustic impedance is 23.8 MRayl.", "The three waves' speeds in km/s are 4.56, 2.92 and 2.45 along a; 4.18, 2.55 and 2.55 along c. Over all directions they range from 2.44 to 4.65.", "Debye temperature: 311 K, from a mean speed of 2.90 km/s, which is over the single crystal's directions and weights the slowest waves most.", "Cahill's model gives 0.66 W/(m K) at 300 K for the conductivity that its lattice would have as a glass, which is roughly the least that it could have.", "In BLYP it is a metal, whose electrons carry and scatter heat, so Slack's estimate is left out."]}, "run_times": {"this_calculation": ["BLYP relaxation in a fixed cell for the elastic constants, 5 runs (5 atoms, 2,560 k-points, spin-polarised): from 29 s (3 steps) to 98 s (4 steps) on 16 vCPUs, summing to 5.7 min."]}}